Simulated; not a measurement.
{"formula": "KCoScBr6", "space_group": "C2", "property": "effective masses", "method": {"name": "r²SCAN+U+rVV10 without spin–orbit coupling or phonons, as the bare bands' conductivity masses, averaged over each edge's carriers at 300 K", "program": "The DFT code and BoltzTraP2 26.3.1"}, "notes": ["A carrier's mass is the harmonic mean over directions.", "The distance to the next band is the least at one k-point, among the states within 0.1 eV of the edge.", "The masses are averaged over magnetic domains.", "The moments are held in their order, which a real crystal may have lost at 300 K. Another order, even of nearly the same energy, can halve or double a heavy mass.", "Values are capped at 50 mₑ. A heavier mass is only rough, and the interpolation's noise can make it far too light.", "These masses can depend strongly on the U, and with the same U two codes differed by a quarter in one of our tests. Real carriers in such a crystal may hop as small polarons, which are left out.", "The remaining notes are on the crystal's structure and ground state.", "The crystal's structure is within 0.1 Å of space group P312.", "In our tests on five chlorides and bromides, the gap in r²SCAN with a U was up to 1.5 eV too narrow.", "r²SCAN+U+rVV10 can choose the wrong magnetic order, or give one to a crystal that really has none.", "With a U, an order of the d orbitals can distort a crystal far more than it really does."], "caution": "Some of these results are doubtful; see the notes after them.", "structure": {"cell": {"a": 6.771, "b": 11.768, "c": 7.027, "beta": 90.19}, "sites": [["K", "2a", 0, 0, 0], ["Co", "2b", 0, 0.6665, 0.5], ["Sc", "2b", 0, 0.3336, 0.5], ["Br", "4c", 0.1259, 0.5023, 0.7177], ["Br", "4c", 0.1805, 0.8145, 0.714], ["Br", "4c", 0.1884, 0.1838, 0.7156]], "relaxed_in": "r²SCAN+U+rVV10 (U = 2.3 eV on Co)", "starting_structure": "a calculated one from the Alexandria database"}, "values": {"electron_mass_mₑ": "over 50", "electron_masses_by_direction_mₑ": {"along b": 27, "along a": "over 50", "along c": "over 50"}, "electron_density_of_states_mass_mₑ": 16, "effective_density_of_conduction_states_at_300_K_per_cm3": 1.7e+21, "distance_to_the_next_conduction_band_of_its_spin_eV": 0.37, "hole_mass_mₑ": 7.6, "hole_masses_by_direction_mₑ": {"along b": 4.8, "along a": 6.0, "along c": "over 50"}, "hole_density_of_states_mass_mₑ": 8.4, "effective_density_of_valence_states_at_300_K_per_cm3": 6.1e+20, "distance_to_the_next_valence_band_of_its_spin_eV": 0.01}, "ground_state": {"method": "r²SCAN+U+rVV10", "program": "dft", "energy_above_hull_meV_per_atom": 27, "magnetic_order": "antiferromagnetic", "kind_of_order_is_decided_in_this_method": false}, "notes_on_the_results": {"notes": ["Electrons: 27.2 mₑ along b, 81 along a and 740 along c, with a harmonic mean of 59. Their density-of-states mass, with all bands and valleys, is 16.5 mₑ. At the edge's own wavevector, the next band of its spin lies 0.45 eV higher. Among the states within 0.1 eV of the edge, that vertical distance falls to about 0.37 eV.", "Holes: 4.84 mₑ along b, 5.95 along a and 51 along c, with a harmonic mean of 7.61. Their density-of-states mass, with all bands and valleys, is 8.42 mₑ. At the edge's own wavevector, the next band of its spin lies 0.07 eV lower. Among the states within 0.1 eV of the edge, that vertical distance falls to about 0.01 eV.", "The magnetic cell is twice as large as the crystal's primitive cell. That folds the bands, so the next band can be the same one, brought from another wavevector.", "The remaining notes are on the crystal's structure and ground state.", "The crystal's relaxation began in space group P312 with 9 atoms in the primitive cell, and didn't keep that symmetry.", "The magnetic order is undecided, since the lowest states are too close to rank with confidence.", "The gap depends on the order: in r²SCAN+U+rVV10 and on the same k-points, another state, with a net moment of 3.0 μB per formula unit, has a gap that is 0.07 eV narrower."], "on_the_method": {"known_error": "We have no test on magnets or on bands as narrow as its electrons' and holes', whose masses depend strongly on the functional and the U, and whose real carriers often hop as small polarons."}}, "run_times": {"this_property": ["r²SCAN+U+rVV10 single point with band energies, 6 runs (18 atoms, 90 k-points, spin-polarised): from 39 s (bands at 1 k-point) to 5.2 min (bands at 320 k-points) on 16 vCPUs (Intel Xeon), summing to 17 min.", "BoltzTraP2, band interpolation and Boltzmann transport (18 atoms, 20 bands, 421 irreducible k-points): 5 s on 4 vCPUs (AMD EPYC).", "Together these used 4.5 vCPU-hours."]}}